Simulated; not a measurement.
{"formula": "Ba2InAsO", "space_group": "P2_1/m", "property": "electric field gradients and quadrupole couplings", "method": {"name": "r²SCAN+rVV10", "program": "dft", "known_error": "In our tests on 74 crystals, 83 quadrupole couplings of various elements lay typically 10% from the measured ones, and within 25% four times in five, though small ones can be far off."}, "notes": ["The gradients are for atoms at rest. Vzz is the tensor's principal value of largest size. A coupling is the size of eQVzz/h, for the isotope's tabulated quadrupole moment Q (Stone, IAEA, INDC(NDS)-0833, 2021). A site's number counts its element's sites in the structure's order.", "Spin–orbit coupling is left out, which can move the gradients at and beside In. In our tests it moved some heavy elements' by next to nothing, and Bi's in Bi₂Se₃ by over half.", "The remaining notes are on the crystal's structure and ground state.", "The gap of an oxide of Zn, Cd, In or tetravalent Sn in r²SCAN+rVV10 is often half the real one."], "structure": {"cell": {"a": 6.993, "b": 4.378, "c": 9.621, "beta": 103.62}, "sites": [["Ba", "2e", 0.2108, 0.25, 0.4734], ["Ba", "2e", 0.2253, 0.25, 0.8832], ["In", "2e", 0.7291, 0.25, 0.8179], ["As", "2e", 0.5257, 0.25, 0.2682], ["O", "2e", 0.9296, 0.25, 0.6622]], "relaxed_in": "r²SCAN+rVV10", "starting_structure": "a calculated one from the Alexandria database"}, "values": {"sites": {"Ba1": {"Vzz_1e21_V_per_m2": -11.3, "asymmetry": 0.61, "isotope": "137Ba", "quadrupole_coupling_size_MHz": 64.5, "highest_NQR_line_MHz": 34.2}, "Ba2": {"Vzz_1e21_V_per_m2": -6.74, "asymmetry": 0.45, "isotope": "137Ba", "quadrupole_coupling_size_MHz": 38.5, "highest_NQR_line_MHz": 19.9}, "In": {"Vzz_1e21_V_per_m2": -11.1, "asymmetry": 0.44, "isotope": "115In", "quadrupole_coupling_size_MHz": 207, "highest_NQR_line_MHz": 34.0}, "As": {"Vzz_1e21_V_per_m2": -11.0, "asymmetry": 0.48, "Vzz_axis": "at 90° to its shortest bond (to In)", "isotope": "75As", "quadrupole_coupling_size_MHz": 83.0, "highest_NQR_line_MHz": 43.1}, "O": {"Vzz_1e21_V_per_m2": 5.92, "asymmetry": 0.22, "isotope": "17O", "quadrupole_coupling_size_MHz": 3.67, "highest_NQR_line_MHz": 1.09}}}, "ground_state": {"method": "r²SCAN+rVV10", "program": "dft", "energy_above_hull_meV_per_atom": 71, "magnetic_order": "none"}, "notes_on_the_results": {"notes": ["By Löwdin's projections, As's p orbital along the axis of Vzz holds 1.42 electrons, and the two across it 1.23 each on average. These counts move charge from anions to cations, so they compare only between sites with like neighbours, and to about 0.03 electron. In our tests an imbalance of under 0.2 electron followed the gradient poorly."]}, "run_times": {"this_property": ["r²SCAN+rVV10 single point with electric field gradients (10 atoms, 140 k-points): 10 s on 16 vCPUs (AMD EPYC).", "r²SCAN+rVV10 single point (10 atoms, 140 k-points): 11 s on 16 vCPUs (AMD EPYC).", "Together these used 5.6 vCPU-minutes."]}}